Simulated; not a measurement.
{"material": "amorphous Ti₄₆Nb₃₂Ta₂₂ oxide", "nominal_atomic_percent": {"Nb": 9.79, "O": 69.42, "Ta": 6.73, "Ti": 14.07}, "how_its_cells_were_made": "The learned potential PET-MAD-S 1.6 cooled 6 melts of about 99 atoms (starting temperature 3300 to 3900 K) at 72 to 85 K/ps, with its pressure corrected to DFT's, to 45% of their starting temperature, and then to 300 K in a few ps. VASP, in r²SCAN+rVV10 without spin, then relaxed each glass's atoms and volume at 0 K. Springs kept the hot anions from pairing. So fast a quench leaves more disorder than a real glass has, and the composition may really crystallise or unmix.", "cells": 6, "density": {"method": "The volume that VASP's r²SCAN+rVV10 gave after the learned potential's quench.", "known_error": "It was 4% from the measured density (root mean square) in 45 oxide glasses and dense films.", "g_per_cm3": 4.99}, "thermal_conductivity": {"method": "Calculated by the harmonic theory of Allen and Feldman, in r²SCAN+rVV10 without spin, by our plane-wave PAW DFT code. That relaxed each cell's atoms again at its volume, to 0.003 eV/Å, and found its force constants by perturbation theory, at 500 eV and Γ. They were interpolated to 4×4×4 wavevectors, with the long-ranged forces of the Born charges. A mode's diffusivity sums its couplings to the others by the heat flux, and we gave that sum's delta function a Gaussian's standard deviation of 1.2 meV, which is four spacings of the lower half of the modes. The modes have Bose–Einstein statistics, and the structure is frozen at every temperature. Anharmonicity, the long free paths of sound waves, any electrons' heat and a film's interfaces are left out.", "known_error": "It usually reads low, and it failed its check on films. For about 55 bulk oxide glasses at room temperature, it gave a median 0.8 of the measured value, and 0.65 to 1.1 for eight in ten. About a quarter of those were measured as diffusivities, which we multiplied by our own heat capacities. For 19 oxide and nitride films the median was 0.8 too, but that range was 0.5 to 1.6, and it predicted the changes between one laboratory's films no better than assuming none. In–Zn and In–Ga–Zn oxides read 0.45 to 0.75, and no oxide of Hf or Zr could be checked. Other temperatures are nearly unchecked, and the cold values can be much lower still, as Si₃N₄'s was at 100 K.", "numerical_tests": "In tests on three to fourteen oxide cells each, other k-points, a higher cutoff or HSE06 moved the value at 300 K by under 2%. Twice the atoms moved Al₂O₃'s by 2%, and SiO₂'s by −1 ± 8%. VASP's force constants, with our own sum, agreed within 3% in two cells.", "cautions": ["Some of these results are doubtful; see the notes after them."], "at_300_k_w_per_m_k": 0.864, "its_standard_error_over_the_cells": 0.03, "by_cell_at_300_k_w_per_m_k": {"1": 0.755, "2": 0.919, "3": 0.908, "4": 0.913, "5": 0.895, "6": 0.797}, "thermal_diffusivity_at_300_k_mm2_per_s": 0.371, "by_temperature_w_per_m_k": {"100 K": 0.416, "150 K": 0.586, "200 K": 0.709, "250 K": 0.799, "300 K": 0.864, "400 K": 0.95, "500 K": 1.0, "600 K": 1.03}, "notes_on_the_results": {"cautions": ["In cell 4, some interpolated modes away from Γ are imaginary, and are left out."]}}, "minimum_thermal_conductivity": {"method": "Cahill and Pohl's formula, for comparison, with the speeds of sound from Voigt's averages of VASP's r²SCAN+rVV10 elastic constants. For those a learned potential proposed how the ions follow a strain.", "known_error": "For about 75 oxides and nitrides, the value at 300 K was a median 1.0 times the measured one, and 0.7 to 1.6 for eight in ten. Such cells' Young's moduli average about a fifth under the measured ones, so the speeds are probably a tenth low.", "longitudinal_and_transverse_speeds_km_per_s": [5.14, 2.78], "at_300_k_w_per_m_k": 0.96, "at_high_temperature_w_per_m_k": 1.1}, "thermodynamics": {"method": "Our harmonic sums over the same r²SCAN+rVV10 modes of our DFT code, at constant volume.", "known_error": "They weren't checked against measurements. They leave out anharmonicity, expansion, the glass transition and the configurational entropy.", "heat_capacity_j_per_g_k": {"100 K": 0.184, "150 K": 0.284, "200 K": 0.363, "250 K": 0.423, "300 K": 0.467, "400 K": 0.525, "500 K": 0.559, "600 K": 0.581}, "vibrational_entropy_at_300_k_j_per_k_and_mole_of_atoms": 18.6, "zero_point_energy_mev_per_atom": 73.1}, "vibrations": {"method": "Our sums over the same harmonic r²SCAN+rVV10 modes and Allen–Feldman diffusivities of our DFT code, with the cells pooled. A participation ratio is 1 where all atoms share a mode's energy equally.", "known_error": "They weren't checked against measurements. In four cells of various glasses, VASP's wavenumbers agreed within about 5 cm⁻¹ (root mean square). So small a cell describes the lowest band poorly, and overstates a localised mode's participation ratio.", "columns": ["per cent of the modes", "their mean diffusivity in mm²/s", "per cent of the conductivity at 300 K", "their mean participation ratio at Γ", "per cent of the infrared intensity at Γ, by the Born charges of every cell"], "by_wavenumber_per_cm": {"0 to 100": [7.7, 0.632, 17.8, 0.27, 0.7], "100 to 200": [16.5, 0.431, 25.1, 0.4, 4.4], "200 to 300": [17.6, 0.374, 21.5, 0.45, 14.0], "300 to 400": [14.8, 0.32, 13.9, 0.42, 15.5], "400 to 500": [13.2, 0.255, 8.6, 0.35, 15.2], "500 to 600": [10.1, 0.247, 5.4, 0.29, 20.2], "600 to 700": [8.5, 0.248, 3.7, 0.26, 19.9], "700 to 800": [3.3, 0.272, 1.2, 0.24, 4.5], "800 to 900": [4.8, 0.4, 2.1, 0.24, 3.7], "900 to 1000": [3.2, 0.255, 0.7, 0.15, 1.9], "1000 to 1100": [0.1, 0.025, 0.0, 0.06, 0.1]}}, "dielectric_response": {"method": "Perturbation theory in r²SCAN+rVV10 by our DFT code, on a shifted 2×2×2 mesh, with the ions' part from the harmonic modes at Γ. One soft mode can dominate that part in a cell, so these are medians over every cell.", "known_error": "These weren't themselves checked against measurements. In 356 oxide cells both constants were a median 2% above those of a method in VASP, whose static constant erred by about 25% against measured oxides. That one was 1.6 to 1.8 times too high for five of nine films with much La or Zr, and only 0.4 to 0.6 of the four highest measured constants, those of Nb₂O₅, SrTa₂O₆, LaLuO₃ and a bismuth borate.", "electronic_dielectric_constant": 5.0, "static_dielectric_constant": 26.1, "mean_born_charges_e": {"Nb": 6.4, "O": -2.61, "Ta": 6.74, "Ti": 5.26}}, "run_times": ["r²SCAN+rVV10 relaxation, perturbation theory with a field and Allen–Feldman sums in our DFT code, 6 runs (98 to 102 atoms): 488 to 629 s each on 16 vCPUs (AMD EPYC)."]}